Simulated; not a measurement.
{"conductor": "Mo (bcc)", "space_group": "Im-3m (229)", "shape": "a free-standing (110) film", "atoms_in_the_bare_cut's_repeat": "Mo3", "nominal_thickness_nm_at_r²SCAN's_lattice": 0.67, "series": ["The (110) films of Mo (bcc)", "Conductors' bare films of about 0.7 nm in thickness"], "about": "The ballistic conductance counts the channels that are open along the current, with the atoms at rest. It's the most that this perfect periodic structure could pass, with ideal contacts, and isn't a resistivity: a real line conducts far less once it's longer than a mean free path, and roughness can scatter its surface's states most.", "method": "Plane-wave PAW DFT in VASP, in r²SCAN, PBEsol, RPBE and PBEsol+SOC, at 450 eV, with the datasets Mo_pv, about 15 Å of vacuum and no dipole correction. The structure is r²SCAN's, and in PBEsol and RPBE it's scaled evenly to that method's own bulk volume, without being relaxed again. PBEsol+SOC adds spin–orbit coupling to PBEsol's converged potential, without further self-consistency. The self-consistent run, which gives the work function, has a Gaussian smearing of 0.06 eV, and k-points that span 60 Å or more. In its fixed potential we took the bands and their slopes at 3765 k-points in r²SCAN, on a mesh that is 4 times as fine near the Fermi level. Our own script then continued each level linearly across its cell of that mesh, found the chemical potential at 300 K, and averaged the number of open channels over the electrons' energies. The bulk's values are calculated likewise, along the same direction. The nominal thickness is that of a layer that holds the conductor's atoms at the bulk's mean volume for an atom. The excess energy is at 0 K, over as much of the bulk crystal as its atoms make. 1 fΩ m² is 10⁻¹⁵ Ω m², and one quantum is 77.5 µS.", "structure_found_by": "It's a flat cut through the crystal. It keeps r²SCAN's bulk lattice along its plane, in the shortest repeat. PBEsol relaxed all its atoms, both as cut and from a shaken start with no symmetry. The shaken one ended no lower, to within 4 meV, so r²SCAN then relaxed the other. Longer repeats and other packings weren't searched, so it needn't be the lowest form, and a real film might reconstruct or break up. r²SCAN's relaxation has 0.1 eV of smearing, and k-points that span 40 Å or more. With those it also tried a start with parallel moments and one with mixed signs. No moment of 0.1 μB stayed that lowers the cell by 3 meV, so the final runs start with no spin.", "tests": "Our sums gave free electrons' exact conductance within 1% in one, two and three dimensions, but they can miscount at a node or a small gap, usually upwards, unless the mesh there is very fine. Several metals' bulk conductances are within about 1% of those that a second code, our DFT code, gave by another method, and CoSi's and CuAl2's within 3%. A finer mesh moved most tested bulks' by at most about 1%. In seven films, of Cu, Ru, Mo, NiAl, MoP, CoSi and NbAs, a cutoff of 600 eV, 5 Å more vacuum, denser k-points or a finer mesh for the bands moved r²SCAN's conductance by at most 1.1%, its excess energy by 0.4% and its work function by 0.03 eV (0.7%). ", "lab_check": "The conductance hasn't been checked against measurements. The work functions missed our check, on 24 clean faces of ten elements, in films of 1.5 nm or more, against Derry, Kern and Worth's recommended values (as arXiv:1902.07811 quotes them). On average r²SCAN's were 0.28 eV (5.9%) off, PBEsol's 0.20 eV (4.2%) and RPBE's 0.41 eV (8.7%), mostly too low, where our mark was 5%. Their changes between faces were 38 to 43% off, against a mark of 35%, though about 89% had the right sign.", "results": {"r²SCAN": {"ballistic_conductance_along": {"[1-1-1]": {"in_quanta_of_2e2_over_h_per_nm_of_width": 13.4, "per_area_of_the_cross_section_per_fOhm_m2": 1.56, "the_bulk's_per_fOhm_m2": 1.2, "over_the_bulk's": 1.29, "quanta_with_the_chemical_potential_shifted_by_eV": {"-0.2": 14.3, "-0.1": 13.5, "+0.1": 13.9, "+0.2": 14.2}, "conductivity_over_the_bulk's_if_all_states_had_one_lifetime": 1.06}, "[001]": {"in_quanta_of_2e2_over_h_per_nm_of_width": 12.8, "per_area_of_the_cross_section_per_fOhm_m2": 1.48, "the_bulk's_per_fOhm_m2": 1.23, "over_the_bulk's": 1.2, "quanta_with_the_chemical_potential_shifted_by_eV": {"-0.2": 14.4, "-0.1": 13.1, "+0.1": 13.5, "+0.2": 14.1}, "conductivity_over_the_bulk's_if_all_states_had_one_lifetime": 1.0}}, "density_of_states_at_the_chemical_potential_per_eV_and_atom_of_the_conductor": 0.855, "the_bulk's_density_of_states": 0.543, "work_function_eV": 4.74, "excess_energy_eV_per_atom": 0.914, "excess_energy_per_nominal_surface_J_m2": 3.12}, "PBEsol": {"lengths_scaled_by": 0.992, "ballistic_conductance_along": {"[1-1-1]": {"in_quanta_of_2e2_over_h_per_nm_of_width": 14.1, "per_area_of_the_cross_section_per_fOhm_m2": 1.65, "the_bulk's_per_fOhm_m2": 1.29, "over_the_bulk's": 1.28, "quanta_with_the_chemical_potential_shifted_by_eV": {"-0.2": 15.4, "-0.1": 14.6, "+0.1": 14.5, "+0.2": 14.9}, "conductivity_over_the_bulk's_if_all_states_had_one_lifetime": 1.04}, "[001]": {"in_quanta_of_2e2_over_h_per_nm_of_width": 13.3, "per_area_of_the_cross_section_per_fOhm_m2": 1.55, "the_bulk's_per_fOhm_m2": 1.31, "over_the_bulk's": 1.18, "quanta_with_the_chemical_potential_shifted_by_eV": {"-0.2": 15.4, "-0.1": 14.0, "+0.1": 13.8, "+0.2": 14.7}, "conductivity_over_the_bulk's_if_all_states_had_one_lifetime": 0.971}}, "density_of_states_at_the_chemical_potential_per_eV_and_atom_of_the_conductor": 0.916, "the_bulk's_density_of_states": 0.584, "work_function_eV": 4.8, "excess_energy_eV_per_atom": 0.929, "excess_energy_per_nominal_surface_J_m2": 3.23}, "RPBE": {"lengths_scaled_by": 1.0062, "ballistic_conductance_along": {"[1-1-1]": {"in_quanta_of_2e2_over_h_per_nm_of_width": 13.6, "per_area_of_the_cross_section_per_fOhm_m2": 1.57, "the_bulk's_per_fOhm_m2": 1.22, "over_the_bulk's": 1.28, "quanta_with_the_chemical_potential_shifted_by_eV": {"-0.2": 14.9, "-0.1": 13.9, "+0.1": 14.1, "+0.2": 14.3}, "conductivity_over_the_bulk's_if_all_states_had_one_lifetime": 1.04}, "[001]": {"in_quanta_of_2e2_over_h_per_nm_of_width": 12.9, "per_area_of_the_cross_section_per_fOhm_m2": 1.48, "the_bulk's_per_fOhm_m2": 1.25, "over_the_bulk's": 1.19, "quanta_with_the_chemical_potential_shifted_by_eV": {"-0.2": 15.0, "-0.1": 13.4, "+0.1": 13.6, "+0.2": 14.2}, "conductivity_over_the_bulk's_if_all_states_had_one_lifetime": 0.978}}, "density_of_states_at_the_chemical_potential_per_eV_and_atom_of_the_conductor": 0.959, "the_bulk's_density_of_states": 0.602, "work_function_eV": 4.54, "excess_energy_eV_per_atom": 0.809, "excess_energy_per_nominal_surface_J_m2": 2.73}, "PBEsol+SOC": {"lengths_scaled_by": 0.992, "ballistic_conductance_along": {"[1-1-1]": {"in_quanta_of_2e2_over_h_per_nm_of_width": 13.8, "per_area_of_the_cross_section_per_fOhm_m2": 1.61, "the_bulk's_per_fOhm_m2": 1.28, "over_the_bulk's": 1.26, "quanta_with_the_chemical_potential_shifted_by_eV": {"-0.2": 14.8, "-0.1": 14.2, "+0.1": 14.1, "+0.2": 14.6}, "conductivity_over_the_bulk's_if_all_states_had_one_lifetime": 1.01}, "[001]": {"in_quanta_of_2e2_over_h_per_nm_of_width": 12.7, "per_area_of_the_cross_section_per_fOhm_m2": 1.49, "the_bulk's_per_fOhm_m2": 1.3, "over_the_bulk's": 1.15, "quanta_with_the_chemical_potential_shifted_by_eV": {"-0.2": 14.9, "-0.1": 13.7, "+0.1": 13.1, "+0.2": 14.2}, "conductivity_over_the_bulk's_if_all_states_had_one_lifetime": 0.924}}, "density_of_states_at_the_chemical_potential_per_eV_and_atom_of_the_conductor": 0.907, "the_bulk's_density_of_states": 0.583}}, "agreement_on_the_conductance_per_area": {"[1-1-1]": {"range_across_methods_as_percent_of_their_mean": 6, "it_is": "above the bulk's in every method"}, "[001]": {"range_across_methods_as_percent_of_their_mean": 4, "it_is": "above the bulk's in every method"}}, "inside_the_film": {"about": "In r²SCAN. The shares of the conductance along [1-1-1] weigh each state by its projections on the atoms' spheres, which favour d orbitals.", "layers": 3, "spacings_of_the_top_layers_in_the_bulk_and_here_A": [[2.23, 2.147], [2.23, 2.147]], "percent_of_the_conductance_by_layer_from_the_top": [["Mo", 39.6], ["Mo", 20.8], ["Mo", 39.6]]}, "structure_in_r²SCAN": {"repeat_A": [[2.7315, 0.0, 0.0], [-0.9105, 2.5753, 0.0]], "currents'_directions": {"[1-1-1]": [1.0, 0.0, 0.0], "[001]": [0.577, 0.816, 0.0]}, "atoms_A": [["Mo", 0.0, 0.0, 7.603], ["Mo", 0.91, 1.288, 9.75], ["Mo", 0.0, 0.0, 11.897]]}, "run_times": ["r²SCAN relaxation of a bulk crystal, in VASP, 2 runs (1 atoms): 13 to 24 s each on 16 vCPUs (AMD EPYC).", "r²SCAN bands of a bulk crystal, in VASP (1 atoms): 185 s on 16 vCPUs (AMD EPYC).", "PBEsol relaxation of a bulk crystal, in VASP, 2 runs (1 atoms): 6 to 12 s each on 16 vCPUs (AMD EPYC).", "PBEsol bands of a bulk crystal, in VASP (1 atoms): 104 s on 16 vCPUs (AMD EPYC).", "RPBE relaxation of a bulk crystal, in VASP, 2 runs (1 atoms): 9 to 10 s each on 16 vCPUs (AMD EPYC).", "RPBE bands of a bulk crystal, in VASP (1 atoms): 79 s on 16 vCPUs (AMD EPYC).", "PBEsol bands with spin–orbit coupling of a bulk crystal, in VASP (1 atoms): 336 s on 16 vCPUs (AMD EPYC).", "PBEsol relaxation of a film, in VASP, 2 runs (3 atoms): 37 to 83 s each on 16 vCPUs (AMD EPYC).", "r²SCAN relaxation of a film, in VASP (3 atoms): 117 s on 16 vCPUs (AMD EPYC).", "r²SCAN single point of a film, in VASP, 2 runs (3 atoms): 115 to 208 s each on 16 vCPUs (AMD EPYC, Intel Xeon).", "r²SCAN bands of a film, in VASP (3 atoms): 1,807 s on 16 vCPUs (Intel Xeon).", "r²SCAN single point of a bulk crystal, in VASP (1 atoms): 61 s on 16 vCPUs (AMD EPYC).", "PBEsol bands of a film, in VASP (3 atoms): 1,493 s on 16 vCPUs (Intel Xeon).", "PBEsol single point of a bulk crystal, in VASP (1 atoms): 27 s on 16 vCPUs (AMD EPYC).", "RPBE bands of a film, in VASP (3 atoms): 684 s on 16 vCPUs (AMD EPYC).", "RPBE single point of a bulk crystal, in VASP (1 atoms): 32 s on 16 vCPUs (AMD EPYC).", "PBEsol bands with spin–orbit coupling of a film, in VASP (3 atoms): 4,322 s on 16 vCPUs (AMD EPYC)."]}